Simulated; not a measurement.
{"formula": "ScPd9Te2", "space_group": "P4/mmm", "property": "optical response and colour of a metal", "method": {"name": "r²SCAN", "program": "dft", "known_error": "In our tests on 21 metals, its reflectance near 633 nm missed the measured one by 4 percentage points in the median, but by 19 to 28 in copper, TiN and AuAl₂, and in an earlier test by 38 in VN."}, "notes": ["The spectrum is that of independent particles, without local fields or spin–orbit coupling. The free electrons' damping isn't calculated, but taken as 0.1 eV. The transitions between bands are smeared by 0.1 eV, and their lifetimes, which would smooth peaks and dips, are left out.", "A reflectance is a flat surface's at normal incidence, and the colour is that of its mirror reflection in daylight. They and ε are means over polarisations. The film is free-standing and has that mean ε, and the sunlight is AM1.5G. The sphere is far smaller than the wavelength, and a value for a range is a mean over photon energy.", "The lowest plasmon is taken as the first energy at which ε₁ rises through zero with an ε₂ under 2, or under 5 if that zero is sharp."], "structure": {"cell": {"a": 4.018, "c": 12.193}, "sites": [["Sc", "1a", 0, 0, 0], ["Pd", "1c", 0.5, 0.5, 0], ["Pd", "2e", 0, 0.5, 0.5], ["Pd", "2h", 0.5, 0.5, 0.3307], ["Pd", "4i", 0, 0.5, 0.1602], ["Te", "2g", 0, 0, 0.3318]], "relaxed_in": "r²SCAN", "starting_structure": "a calculated one from the Alexandria database"}, "values": {"unscreened_plasma_energy_of_free_electrons_eV": 3.23, "least_unscreened_plasma_energy_over_polarisations_eV": 2.1, "polarisation_of_plasmon_and_onset": "across c", "lowest_plasmon_eV": null, "interband_onset_eV": null, "reflectance_percent": {"450 nm": 56, "550 nm": 57, "633 nm": 58, "650 nm": 58}, "permittivity_at_633_nm": {"ε1": -0.4, "ε2": 26}, "interband_ε2": {"0.5 eV": 78, "0.75 eV": 45, "1 eV": 28, "1.25 eV": 25, "1.5 eV": 23, "2 eV": 25, "3 eV": 13, "5 eV": 7.2}, "plasmonic_quality_−ε1/ε2_at_633_nm": 0.02, "colour_CIELAB": {"L*": 80, "a*": 0, "b*": 2, "C*": 2}, "sunlight_absorbed_by_an_opaque_piece_percent": 41, "daylight_through_a_10_nm_film_percent": 19, "width_of_hyperbolic_range_eV": 0.0, "absorption_of_a_small_sphere_in_water_um2_per_um3": {"400 to 700 nm": 15, "700 to 1350 nm": 5.4}, "mean_interband_ε2_from_800_to_2500_nm": 36}, "ground_state": {"method": "r²SCAN", "program": "dft", "energy_above_hull_meV_per_atom": 82, "magnetic_order": "none"}, "notes_on_the_results": {"notes": ["The free electrons' plasma energy is 3.23 eV (3.7 across c and 2.1 along c). The plasmon is given for light polarised across c, where the crystal conducts best. That polarisation's ε₁ first rises through zero at 1.25 eV, but with an ε₂ of 21 that is too damped to count as a plasmon. That polarisation has no plasmon up to 24 eV.", "For light polarised across c, the ε₂ of the transitions between bands is already over 1 at 0.3 eV, the lowest energy that is looked at, so no onset is given.", "At 633 nm, by axis, ε is −2.2 + 25i across c and 3.2 + 29i along c.", "The absorption of a small sphere of it in water has no strong, clear peak between 0.5 and 5 eV, but rises to 69 μm² per μm³ by 5 eV. The sphere's plasmon needs ε₁ near −3.5 and a small ε₂.", "From 7.50 eV to 7.83 eV, ε₁ is negative for one polarisation and positive for another, and that is the widest of several such stretches. But to count as hyperbolic it has to be larger in size than ε₂ in both, and no such range is 0.05 eV wide. Within that stretch it comes nearest at 7.59 eV, where ε is −0.38 + 3.8i across c and 0.39 + 3.7i along c."]}, "run_times": {"this_property": ["r²SCAN single point with independent-particle optics (12 atoms, 324 k-points, 162-point k-mesh for the optics, 214 bands, k·p interpolation between the k-points): 3.2 min on 4 vCPUs (Intel Xeon)."]}}